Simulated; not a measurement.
{"material": "In₀.₁₈₇₅Ga₀.₈₁₂₅N/In₀.₁₂₅Al₀.₂₅Ga₀.₆₂₅N on GaN(0001)", "family": "junctions of wurtzite nitrides and oxides", "design": {"substrate": "GaN", "face": "0001", "first": "In0.1875Ga0.8125N", "second": "In0.125Al0.25Ga0.625N"}, "junction": "In₀.₁₈₇₅Ga₀.₈₁₂₅N/In₀.₁₂₅Al₀.₂₅Ga₀.₆₂₅N on GaN(0001)", "substrate": "GaN", "face": "0001", "method": "VASP 6.6.1, with our DFT code for larger cells. Each layer is strained to the substrate's lattice and relaxed in r²SCAN+rVV10. Its band edges are HSE06's, plus the shift that spin–orbit coupling gives the valence edge in r²SCAN. In the first layer, the runs without and with the coupling were repeated with a tighter solver, and the shift is from those. A superlattice of the two, relaxed in r²SCAN, lines them up. An alloy's conduction edge is the centre of its lowest unfolded valley. For the first layer, our DFT code then relaxed the small cell and several random ones of 256 atoms in r²SCAN+rVV10, under the same strain, and calculated their levels in HSE06. The random cells' mean edges take the place of the small cell's. They are lined up with that cell by the mean potential at their atoms. The two programs' energies are matched at the small cell's highest filled and lowest empty levels, and our DFT code's unfolded weights are scaled to match VASP's in the small cell. The superlattice, the spin–orbit shift and the structures that are shown are the small cell's.", "check_against_measurements": {"summary": "Against ten measured wurtzite junctions, all with GaN or ZnO as one side, changes in the barrier for holes were worse than predicting none. That comes from ScAlN on GaN, which missed a second-hand value (Jin et al., 2020, as quoted by Lonergan et al., 2026) by 0.79 eV. Our DFT code gives the same barrier within 0.01, and the cause is unchecked. Scandium was left out of these rules after that was seen. The other nine missed by 0.07 on average, where their measured barriers average only 0.11 and none is over 0.25, so they miss the bar too. Of four barriers for electrons, two came out at about half the measured value, and one at over twice it. Larger barriers are unchecked, and the gaps weren't scored.", "properties": {"barrier for electrons": {"bar": "missed, with only four measured junctions against the six needed, which were 0.18 eV off on barriers that average 0.33", "least_change_taken_as_resolved": "0.35 eV"}, "barrier for holes": {"bar": "missed, with an error in a change of 0.25 eV, or 0.09 without one junction with scandium, where predicting no change has 0.17 and the bar is half of that", "least_change_taken_as_resolved": "0.35 eV"}}, "failed": {"barrier for holes, counting one junction with scandium, which was then left out of the family": "an error in a change of 0.25 eV, against a bar of 0.09 and 0.17 for predicting no change"}}, "limits": "The atoms are at rest and the interfaces abrupt. Each layer is taken as coherent and uniform, whether or not it could be grown so. This method's gaps are mostly too small, by up to about 0.3 eV in cubic III–V compounds, 0.5 in cubic II–VI ones and 0.9 in ZnO, so it can close a narrow gap that is really open. On this polar face the layers' polarisation gives them fields. The barriers are the steps at the interfaces, without those. In the first layer, the small cell lines indium up in a chain, which tends to lift and split its top valence levels. That is why the edges are from larger cells. The splitting and the structures that are shown, the superlattice's too, have the chain, and aren't the random alloy's. The random cells' standard errors are only from the scatter between them, and their edges aren't known to have converged with their size. The alloy of the second layer has only its small cell. An alloy's small cell can split its top valence bands without any strain, which lifts its valence edge. The small cell also mixes the valleys, so the conduction edge can lie 0.3 eV or more above the cell's lowest level, and is then uncertain by about 0.1. The line-up is the mean over two cuts of the alloy's cell, of which the first is shown. The check against measurements was made without the larger cells or the tighter solver, so it doesn't test those steps.", "definition": "A barrier is the step in energy that a carrier meets in passing from the first layer into the second, as the mean of the superlattice's two interfaces. For electrons it is the second layer's conduction edge less the first's, and for holes the first layer's valence edge less the second's.", "barriers_eV": {"HSE06": {"electrons": 0.43, "holes": 0.256}, "HSE06 with spin–orbit coupling": {"electrons": 0.43, "holes": 0.255}}, "alignment_as_calculated": "of type I, with both carriers in the first layer, though its smaller barrier is near enough to zero for the method's error to change the type", "fields_along_0001_in_the_superlattices_layers_MV_per_cm": [-1.3, 2.5], "first_layer": {"material": "In0.1875Ga0.8125N", "cell": "one special quasirandom structure of 32 atoms, and 6 random cells of 256 for its edges", "unstrained_a_by_Vegards_law_A": 3.25, "mean_strain_in_plane_percent": -2.09, "strain_along_growth_axis_percent": 1.33, "mean_tensile_stress_in_plane_GPa": -8.6, "mean_bond_lengths_A": {"Ga–N": 1.942, "In–N": 2.092}, "band_gap_eV": {"HSE06": 2.516, "HSE06 with spin–orbit coupling": 2.517}, "standard_errors_of_the_random_cells_mean_eV": {"valence_edge": 0.007, "conduction_edge": 0.005, "gap": 0.012}, "small_cells_HSE06_valleys_above_its_own_conduction_edge_eV": {"Γ": [0.0], "U": [2.42, 2.39, 2.42], "K": [3.28], "M": [3.66, 3.71, 3.66]}, "small_cells_r2SCAN_splitting_of_top_two_valence_bands_by_strain_and_its_low_symmetry_eV": 0.085, "small_cells_own_highest_level_above_the_valence_edge_eV": 0.098, "structure_before_relaxing": {"cell_A": [[6.364, 0.0, 0.0], [-3.182, 5.511, 0.0], [0.0, 0.0, 10.697]], "symbols": ["In", "N", "Ga", "N", "Ga", "N", "Ga", "N", "Ga", "N", "Ga", "N", "Ga", "N", "Ga", "N", "In", "N", "Ga", "N", "Ga", "N", "Ga", "N", "Ga", "N", "In", "N", "Ga", "N", "Ga", "N"], "positions_A": [[0.0, 1.837, 1.337], [0.0, 1.837, 3.343], [1.591, 0.919, 4.011], [1.591, 0.919, 0.669], [0.0, 1.837, 6.686], [0.0, 1.837, 8.691], [1.591, 0.919, 9.36], [1.591, 0.919, 6.017], [-1.591, 4.593, 1.337], [-1.591, 4.593, 3.343], [0.0, 3.674, 4.011], [0.0, 3.674, 0.669], [-1.591, 4.593, 6.686], [-1.591, 4.593, 8.691], [0.0, 3.674, 9.36], [0.0, 3.674, 6.017], [3.182, 1.837, 1.337], [3.182, 1.837, 3.343], [4.773, 0.919, 4.011], [4.773, 0.919, 0.669], [3.182, 1.837, 6.686], [3.182, 1.837, 8.691], [4.773, 0.919, 9.36], [4.773, 0.919, 6.017], [1.591, 4.593, 1.337], [1.591, 4.593, 3.343], [3.182, 3.674, 4.011], [3.182, 3.674, 0.669], [1.591, 4.593, 6.686], [1.591, 4.593, 8.691], [3.182, 3.674, 9.36], [3.182, 3.674, 6.017]]}, "structure_after_relaxing": {"cell_A": [[6.364, 0.0, 0.0], [-3.182, 5.511, 0.0], [0.0, 0.0, 10.703]], "symbols": ["In", "N", "Ga", "N", "Ga", "N", "Ga", "N", "Ga", "N", "Ga", "N", "Ga", "N", "Ga", "N", "In", "N", "Ga", "N", "Ga", "N", "Ga", "N", "Ga", "N", "In", "N", "Ga", "N", "Ga", "N"], "positions_A": [[0.0, 1.831, 1.398], [0.0, 1.836, 3.53], [1.601, 0.894, 4.103], [1.576, 0.82, 0.508], [0.0, 1.843, 6.684], [0.0, 1.848, 8.648], [1.583, 0.909, 9.303], [1.594, 0.901, 6.061], [-1.578, 4.608, 1.277], [-1.497, 4.659, 3.253], [-0.0, 3.713, 4.037], [0.0, 3.76, 0.583], [-1.575, 4.587, 6.746], [-1.583, 4.582, 8.679], [-0.0, 3.677, 9.344], [-0.0, 3.688, 6.012], [3.182, 1.819, 1.348], [3.182, 1.734, 3.46], [4.763, 0.894, 4.103], [4.788, 0.82, 0.508], [3.182, 1.821, 6.741], [3.182, 1.839, 8.692], [4.781, 0.909, 9.303], [4.77, 0.901, 6.061], [1.578, 4.608, 1.277], [1.497, 4.659, 3.253], [3.182, 3.716, 4.077], [3.182, 3.776, 0.601], [1.575, 4.587, 6.746], [1.583, 4.582, 8.679], [3.182, 3.687, 9.339], [3.182, 3.674, 6.189]]}}, "second_layer": {"material": "In0.125Al0.25Ga0.625N", "cell": "one special quasirandom structure of 32 atoms", "unstrained_a_by_Vegards_law_A": 3.207, "mean_strain_in_plane_percent": -0.78, "strain_along_growth_axis_percent": 0.59, "mean_tensile_stress_in_plane_GPa": -3.2, "mean_bond_lengths_A": {"Al–N": 1.894, "Ga–N": 1.951, "In–N": 2.094}, "band_gap_eV": {"HSE06": 3.202, "HSE06 with spin–orbit coupling": 3.202}, "HSE06_valleys_above_conduction_edge_eV": {"Γ": [0.0], "U": [2.08, 2.09, 2.11], "K": [2.83], "M": [3.12, 3.05, 3.11]}, "r2SCAN_splitting_of_top_two_valence_bands_by_strain_and_the_cells_low_symmetry_eV": 0.079, "structure_before_relaxing": {"cell_A": [[6.364, 0.0, 0.0], [-3.182, 5.511, 0.0], [0.0, 0.0, 10.439]], "symbols": ["In", "N", "Al", "N", "Ga", "N", "Ga", "N", "Al", "N", "In", "N", "Ga", "N", "Ga", "N", "Ga", "N", "Ga", "N", "Ga", "N", "Al", "N", "Ga", "N", "Ga", "N", "Ga", "N", "Al", "N"], "positions_A": [[0.0, 1.837, 1.305], [0.0, 1.837, 3.262], [1.591, 0.919, 3.915], [1.591, 0.919, 0.652], [0.0, 1.837, 6.524], [0.0, 1.837, 8.482], [1.591, 0.919, 9.134], [1.591, 0.919, 5.872], [-1.591, 4.593, 1.305], [-1.591, 4.593, 3.262], [0.0, 3.674, 3.915], [0.0, 3.674, 0.652], [-1.591, 4.593, 6.524], [-1.591, 4.593, 8.482], [0.0, 3.674, 9.134], [0.0, 3.674, 5.872], [3.182, 1.837, 1.305], [3.182, 1.837, 3.262], [4.773, 0.919, 3.915], [4.773, 0.919, 0.652], [3.182, 1.837, 6.524], [3.182, 1.837, 8.482], [4.773, 0.919, 9.134], [4.773, 0.919, 5.872], [1.591, 4.593, 1.305], [1.591, 4.593, 3.262], [3.182, 3.674, 3.915], [3.182, 3.674, 0.652], [1.591, 4.593, 6.524], [1.591, 4.593, 8.482], [3.182, 3.674, 9.134], [3.182, 3.674, 5.872]]}, "structure_after_relaxing": {"cell_A": [[6.364, 0.0, 0.0], [-3.182, 5.511, 0.0], [0.0, 0.0, 10.451]], "symbols": ["In", "N", "Al", "N", "Ga", "N", "Ga", "N", "Al", "N", "In", "N", "Ga", "N", "Ga", "N", "Ga", "N", "Ga", "N", "Ga", "N", "Al", "N", "Ga", "N", "Ga", "N", "Ga", "N", "Al", "N"], "positions_A": [[-0.01, 1.82, 1.301], [0.032, 1.721, 3.407], [1.595, 0.9, 3.931], [1.687, 0.834, 0.6], [0.012, 1.804, 6.57], [-0.03, 1.805, 8.537], [1.612, 0.913, 9.127], [1.606, 0.9, 5.849], [-1.603, 4.608, 1.256], [-1.681, 4.697, 3.156], [-0.005, 3.718, 3.97], [-0.042, 3.799, 0.622], [-1.612, 4.595, 6.577], [-1.645, 4.574, 8.515], [-0.007, 3.689, 9.12], [0.007, 3.673, 6.083], [3.18, 1.83, 1.286], [3.147, 1.816, 3.279], [4.764, 0.908, 3.952], [4.664, 0.878, 0.522], [3.18, 1.839, 6.534], [3.213, 1.868, 8.498], [4.752, 0.914, 9.107], [4.769, 0.902, 5.913], [1.599, 4.61, 1.233], [1.686, 4.658, 3.178], [3.19, 3.691, 3.88], [3.22, 3.683, 0.608], [1.621, 4.589, 6.599], [1.642, 4.607, 8.551], [3.185, 3.666, 9.151], [3.185, 3.674, 5.857]]}}, "superlattice_before_relaxing": {"cell_A": [[6.364, 0.0, 0.0], [-3.182, 5.511, 0.0], [0.0, 0.0, 31.731]], "symbols": ["In", "N", "Ga", "N", "Ga", "N", "Ga", "N", "Ga", "N", "Ga", "N", "Ga", "N", "Ga", "N", "In", "N", "Ga", "N", "Ga", "N", "Ga", "N", "Ga", "N", "In", "N", "Ga", "N", "Ga", "N", "In", "N", "Ga", "N", "Ga", "N", "Ga", "N", "In", "N", "Ga", "N", "Ga", "N", "In", "N", "In", "N", "Al", "N", "Ga", "N", "Ga", "N", "Al", "N", "In", "N", "Ga", "N", "Ga", "N", "Ga", "N", "Ga", "N", "Ga", "N", "Al", "N", "Ga", "N", "Ga", "N", "Ga", "N", "Al", "N", "In", "N", "Al", "N", "Al", "N", "In", "N", "Ga", "N", "Ga", "N", "Ga", "N", "Ga", "N"], "positions_A": [[0.0, 1.831, 1.398], [0.0, 1.836, 3.53], [1.601, 0.894, 4.103], [1.576, 0.82, 0.508], [0.0, 1.843, 6.684], [0.0, 1.848, 8.648], [1.583, 0.909, 9.303], [1.594, 0.901, 6.061], [-1.578, 4.608, 1.277], [-1.497, 4.659, 3.253], [-0.0, 3.713, 4.037], [0.0, 3.76, 0.583], [-1.575, 4.587, 6.746], [-1.583, 4.582, 8.679], [-0.0, 3.677, 9.344], [0.0, 3.688, 6.012], [3.182, 1.819, 1.348], [3.182, 1.734, 3.46], [4.763, 0.894, 4.103], [4.788, 0.82, 0.508], [3.182, 1.821, 6.741], [3.182, 1.839, 8.692], [4.781, 0.909, 9.303], [4.77, 0.901, 6.061], [1.578, 4.608, 1.277], [1.497, 4.659, 3.253], [3.182, 3.716, 4.077], [3.182, 3.776, 0.601], [1.575, 4.587, 6.746], [1.583, 4.582, 8.679], [3.182, 3.687, 9.339], [3.182, 3.674, 6.189], [0.0, 1.831, 12.101], [0.0, 1.836, 14.233], [1.601, 0.894, 14.806], [1.576, 0.82, 11.211], [-1.578, 4.608, 11.979], [-1.497, 4.659, 13.956], [-0.0, 3.713, 14.74], [0.0, 3.76, 11.286], [3.182, 1.819, 12.05], [3.182, 1.734, 14.162], [4.763, 0.894, 14.806], [4.788, 0.82, 11.211], [1.578, 4.608, 11.979], [1.497, 4.659, 13.956], [3.182, 3.716, 14.78], [3.182, 3.776, 11.304], [-0.01, 1.82, 17.355], [0.032, 1.721, 19.461], [1.595, 0.9, 19.985], [1.687, 0.834, 16.654], [0.012, 1.804, 22.624], [-0.03, 1.805, 24.591], [1.612, 0.913, 25.18], [1.606, 0.9, 21.903], [-1.603, 4.608, 17.31], [-1.681, 4.697, 19.21], [-0.005, 3.718, 20.024], [-0.042, 3.799, 16.676], [-1.612, 4.595, 22.631], [-1.645, 4.574, 24.569], [-0.007, 3.689, 25.174], [0.007, 3.673, 22.137], [3.18, 1.83, 17.34], [3.147, 1.816, 19.333], [4.764, 0.908, 20.006], [4.664, 0.878, 16.576], [3.18, 1.839, 22.588], [3.213, 1.868, 24.552], [4.752, 0.914, 25.161], [4.769, 0.902, 21.967], [1.599, 4.61, 17.287], [1.686, 4.658, 19.232], [3.19, 3.691, 19.934], [3.22, 3.683, 16.662], [1.621, 4.589, 22.653], [1.642, 4.607, 24.605], [3.185, 3.666, 25.205], [3.185, 3.674, 21.911], [-0.01, 1.82, 27.806], [0.032, 1.721, 29.912], [1.595, 0.9, 30.436], [1.687, 0.834, 27.106], [-1.603, 4.608, 27.761], [-1.681, 4.697, 29.661], [-0.005, 3.718, 30.475], [-0.042, 3.799, 27.127], [3.18, 1.83, 27.791], [3.147, 1.816, 29.784], [4.764, 0.908, 30.458], [4.664, 0.878, 27.027], [1.599, 4.61, 27.738], [1.686, 4.658, 29.683], [3.19, 3.691, 30.385], [3.22, 3.683, 27.113]]}, "superlattice_after_relaxing": {"cell_A": [[6.364, 0.0, 0.0], [-3.182, 5.511, 0.0], [0.0, 0.0, 31.731]], "symbols": ["In", "N", "Ga", "N", "Ga", "N", "Ga", "N", "Ga", "N", "Ga", "N", "Ga", "N", "Ga", "N", "In", "N", "Ga", "N", "Ga", "N", "Ga", "N", "Ga", "N", "In", "N", "Ga", "N", "Ga", "N", "In", "N", "Ga", "N", "Ga", "N", "Ga", "N", "In", "N", "Ga", "N", "Ga", "N", "In", "N", "In", "N", "Al", "N", "Ga", "N", "Ga", "N", "Al", "N", "In", "N", "Ga", "N", "Ga", "N", "Ga", "N", "Ga", "N", "Ga", "N", "Al", "N", "Ga", "N", "Ga", "N", "Ga", "N", "Al", "N", "In", "N", "Al", "N", "Al", "N", "In", "N", "Ga", "N", "Ga", "N", "Ga", "N", "Ga", "N"], "positions_A": [[0.022, 1.759, 1.415], [0.004, 1.829, 3.551], [1.601, 0.901, 4.138], [1.609, 0.773, 0.48], [-0.001, 1.852, 6.689], [-0.002, 1.858, 8.643], [1.578, 0.917, 9.284], [1.595, 0.909, 6.085], [-1.588, 4.605, 1.359], [-1.509, 4.669, 3.315], [0.001, 3.709, 4.045], [0.004, 3.741, 0.809], [-1.572, 4.592, 6.748], [-1.581, 4.591, 8.673], [-0.001, 3.685, 9.326], [-0.001, 3.691, 6.018], [3.175, 1.813, 1.361], [3.181, 1.73, 3.475], [4.766, 0.901, 4.128], [4.771, 0.785, 0.555], [3.183, 1.824, 6.756], [3.182, 1.845, 8.698], [4.783, 0.916, 9.288], [4.768, 0.91, 6.078], [1.598, 4.596, 1.368], [1.514, 4.662, 3.321], [3.186, 3.702, 4.118], [3.188, 3.775, 0.619], [1.571, 4.593, 6.745], [1.579, 4.592, 8.671], [3.18, 3.699, 9.312], [3.182, 3.676, 6.219], [-0.0, 1.844, 12.077], [-0.002, 1.85, 14.215], [1.618, 0.892, 14.726], [1.566, 0.829, 11.186], [-1.582, 4.615, 11.934], [-1.506, 4.66, 13.895], [-0.008, 3.741, 14.69], [-0.001, 3.768, 11.26], [3.179, 1.836, 11.981], [3.174, 1.758, 14.082], [4.738, 0.898, 14.715], [4.794, 0.828, 11.192], [1.578, 4.613, 11.942], [1.501, 4.656, 13.908], [3.184, 3.722, 14.74], [3.179, 3.793, 11.264], [-0.002, 1.837, 17.345], [0.035, 1.717, 19.454], [1.592, 0.904, 20.015], [1.683, 0.814, 16.657], [0.01, 1.804, 22.64], [-0.03, 1.803, 24.591], [1.615, 0.912, 25.172], [1.601, 0.905, 21.916], [-1.587, 4.616, 17.38], [-1.665, 4.701, 19.259], [-0.008, 3.701, 20.064], [-0.045, 3.822, 16.66], [-1.615, 4.599, 22.635], [-1.646, 4.575, 24.559], [-0.006, 3.69, 25.156], [0.006, 3.672, 22.159], [3.171, 1.804, 17.393], [3.144, 1.807, 19.368], [4.768, 0.912, 20.028], [4.665, 0.858, 16.641], [3.18, 1.841, 22.59], [3.214, 1.868, 24.54], [4.75, 0.913, 25.151], [4.772, 0.907, 21.975], [1.58, 4.609, 17.37], [1.673, 4.656, 19.29], [3.192, 3.689, 19.95], [3.219, 3.686, 16.866], [1.625, 4.592, 22.652], [1.644, 4.608, 24.591], [3.184, 3.665, 25.186], [3.187, 3.674, 21.915], [-0.011, 1.823, 27.767], [0.033, 1.728, 29.862], [1.593, 0.88, 30.355], [1.69, 0.832, 27.086], [-1.604, 4.6, 27.72], [-1.683, 4.678, 29.6], [-0.009, 3.724, 30.437], [-0.042, 3.799, 27.092], [3.182, 1.835, 27.769], [3.148, 1.825, 29.75], [4.769, 0.89, 30.378], [4.661, 0.874, 27.007], [1.6, 4.601, 27.701], [1.686, 4.639, 29.629], [3.191, 3.704, 30.362], [3.22, 3.679, 27.077]]}, "run_times": ["r²SCAN+rVV10 relaxation of the 32-atom cell in our DFT code (32 atoms): 26 s on 16 vCPUs (AMD EPYC).", "HSE06 levels of the 32-atom cell in our DFT code (32 atoms): 38 s on 16 vCPUs (AMD EPYC).", "r²SCAN+rVV10 relaxation of a random cell of 256 atoms in our DFT code, 6 runs (256 atoms): 182 to 248 s each on 32 vCPUs (AMD EPYC, Intel Xeon).", "HSE06 levels of a random cell of 256 atoms in our DFT code, 6 runs (256 atoms): 16 to 20 s each on one H200."]}